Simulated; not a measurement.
{"series": "Films of Cu3Au (space group Pm-3m) with diffuse faces", "what_changes": "the face and the current's direction", "about": "These values are gathered from the members' own records, and the series may have further members that aren't given here. A pair of members is compared in the methods that have both. The methods disagree on it if two put it in opposite orders, each by more than any stated margin, and it's otherwise too close to tell if one is within that margin. Signs are counted likewise. A percentage is null where the mean size is within the margin. Agreement between methods doesn't show that they're right.", "quantities": [{"quantity": "the resistivity at 10 nm and 295 K, in µΩ cm", "methods_and_checks": ["Plane-wave PAW DFT, on perfect crystals, each at its functional's own 0 K lattice. Each film or square line is a flawless single crystal at 295 K, with the bulk's bands, and with walls that are assumed to scatter every electron diffusely. Grain boundaries, liners, surface states and confinement are left out, so the narrowest widths only show that model's limit. It's solved in the relaxation-time approximation, in which each state takes the transport time of the nearest patch of the Fermi surface in the bulk's full Boltzmann solution for scattering by phonons. A mean is over 192 evenly spread orientations, as for long grains in series. This model passed its lab check on elemental metals' films. With diffuse faces the main method differed from 16 measured rises in resistivity of thin single-crystal films, of 6 elemental metals and nearly all from one laboratory, by 39% on average (12 too low), where our limit for passing is 50%, and gave about half of the one magnet's. It differed from 12 less certain values by a factor of 1.5 on average. An earlier study of this model missed a stricter limit on more films. Lines are unchecked. No compound has a firm check. The indices count a conventional cell whose a, b and c are 3.73, 3.73 and 3.73 Å."], "members": [{"member": "(001), with the current along [100]", "r²SCAN": 6.66, "PBEsol": 6.96, "RPBE": 6.92, "r²SCAN with spin–orbit coupling": 7.4}, {"member": "(001), with the current at right angles to [100]", "r²SCAN": 6.66, "PBEsol": 6.96, "RPBE": 6.92, "r²SCAN with spin–orbit coupling": 7.4}, {"member": "(110), with the current along [001]", "r²SCAN": 7.31, "PBEsol": 7.33, "RPBE": 7.73, "r²SCAN with spin–orbit coupling": 7.94}, {"member": "(110), with the current at right angles to [001]", "r²SCAN": 9.04, "PBEsol": 9.18, "RPBE": 9.35, "r²SCAN with spin–orbit coupling": 9.87}, {"member": "(111), with the current along [10-1]", "r²SCAN": 7.86, "PBEsol": 8.01, "RPBE": 8.12, "r²SCAN with spin–orbit coupling": 8.58}, {"member": "(111), with the current at right angles to [10-1]", "r²SCAN": 7.86, "PBEsol": 8.01, "RPBE": 8.12, "r²SCAN with spin–orbit coupling": 8.58}], "agreement": {"margin": 0.07, "all methods": {"on_each_member's_sign": {"agree": 6, "disagree": 0}, "on_each_pair's_order": {"agree": 13, "disagree": 0, "too_close_to_tell": 2}}, "PBEsol against r²SCAN": {"on_each_member's_sign": {"agree": 6, "disagree": 0}, "on_each_pair's_order": {"agree": 13, "disagree": 0, "too_close_to_tell": 2}, "mean_difference": 0.177, "mean_absolute_difference_as_percent_of_the_mean_size": 2.3, "mean_absolute_difference_in_changes_between_members_as_percent_of_their_mean_size": 11.7}, "RPBE against r²SCAN": {"on_each_member's_sign": {"agree": 6, "disagree": 0}, "on_each_pair's_order": {"agree": 13, "disagree": 0, "too_close_to_tell": 2}, "mean_difference": 0.295, "mean_absolute_difference_as_percent_of_the_mean_size": 3.9, "mean_absolute_difference_in_changes_between_members_as_percent_of_their_mean_size": 5.9}, "r²SCAN with spin–orbit coupling against r²SCAN": {"on_each_member's_sign": {"agree": 6, "disagree": 0}, "on_each_pair's_order": {"agree": 13, "disagree": 0, "too_close_to_tell": 2}, "mean_difference": 0.73, "mean_absolute_difference_as_percent_of_the_mean_size": 9.6, "mean_absolute_difference_in_changes_between_members_as_percent_of_their_mean_size": 6.7}}}]}